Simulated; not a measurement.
{"material": "amorphous Hf₅₄Si₃₃Al₁₃ oxide", "family": "amorphous high-κ oxides", "design": {"base": "Hf", "second": "Si", "second_percent": 33, "third": "Al", "third_percent": 13, "fourth": null, "fourth_percent": 0, "nitrogen": 0}, "nominal_atomic_percent": {"Al": 4.43, "Hf": 18.4, "O": 65.93, "Si": 11.24}, "method": "One cell of this glass, which learned potentials quenched from the melt and DFT then relaxed. One cell's values scatter about the glass's. Springs kept the hot anions from pairing. So fast a quench leaves more disorder than a real glass has, and the composition may really crystallise or unmix. VASP then calculated the cells in r²SCAN+rVV10 at one k-point, without spin. A cell counts as relaxed if no force is over 0.15 eV/Å. A learned potential proposes how the ions follow a strain or a field, and directions in which it slides are pinned. That can leave one cell's modulus a fifth too high. The moduli are Voigt's averages, an upper bound. Neighbours are counted within 1.32 times the cation's usual distance to its three nearest anions, and their means are over the cations. The mean bond length averages each kind of bond's median. The formation energy is from the elements' crystals and molecules, whose runs had their own cutoff and k-meshes, with no correction. The electrons' responses are plain r²SCAN's. The spectrum is of independent electrons on a finer mesh, with the empty bands raised by HSE06's shift. Tauc's line is fitted where α is 30,000 to 200,000 per cm, and no gap is given where it ends well below the cells' lowest transitions. The index is at 633 nm, from ε∞ in a finite field, with that spectrum's dispersion.", "check_against_measurements": {"summary": "Against measurements on dense films and bulk glasses of oxides and oxynitrides, this method's mean error, and its root-mean-square error in a change, were: density 1% low and 5% (45 cases); Young's modulus 18% low and 21% (29 cases); index 1% high and 3% (34 cases); dielectric constant κ 3% low and 37% (76 cases); Tauc gap 13% low and 23% (31 cases, and 1 with no value). Over amorphous materials of all sorts, they were 1% high and 2% for 50 bond lengths, and 1% high and 13% for 53 coordination numbers. No formation energy or thermal conductivity was compared.", "properties": {"density": {"bar": "met", "least_change_taken_as_resolved": "12%"}, "Young's modulus": {"bar": "missed, with an error in a change of 21% (23% among films), against a bar of 11% and 64% for predicting no change", "least_change_taken_as_resolved": "26%"}, "refractive index": {"bar": "missed, with an error in a change of 4.1% among films, against a bar of 3.5% and 19% for predicting no change", "least_change_taken_as_resolved": "7%"}, "dielectric constant κ": {"bar": "missed, with an error in a change of 37% (45% among films), against a bar of 15% and 90% for predicting no change", "least_change_taken_as_resolved": "57%"}, "Tauc gap": {"bar": "missed, with an error in a change of 23%, against a bar of 9% and 39% for predicting no change", "least_change_taken_as_resolved": "26%"}, "mean bond length": {"bar": "missed, with an error in a change of 2.7% among films, against a bar of 2% and 22% for predicting no change", "least_change_taken_as_resolved": "4%"}, "mean coordination number": {"bar": "missed, with an error in a change of 13% (15% among films), against a bar of 10% and 69% for predicting no change", "least_change_taken_as_resolved": "17%"}}}, "atoms_in_the_cell": {"Al": 4, "Hf": 18, "O": 64, "Si": 11}, "density_g_per_cm3": 6.138, "youngs_modulus_gpa": 110.204, "mean_coordination": 5.091, "mean_bond_length_angstrom": 1.945, "formation_energy_ev_per_atom": -3.368, "bulk_modulus_gpa": 83.506, "shear_modulus_gpa": 43.047, "failures": [], "structure_from_the_learned_potential": {"cubic_cell_side_angstrom": 10.808, "positions_angstrom": {"Al": [[8.293, 9.31, 8.765], [1.155, 5.295, 7.865], [5.425, 2.07, 6.839], [0.326, 6.164, 2.134]], "Hf": [[8.181, 3.529, 2.155], [5.104, 9.637, 0.853], [5.279, 2.089, 1.625], [3.533, 6.408, 5.953], [8.151, 0.071, 0.911], [2.663, 3.987, 1.17], [10.318, 9.754, 3.112], [5.066, 9.779, 8.315], [5.469, 5.514, 3.434], [7.987, 1.429, 8.282], [2.302, 9.845, 5.946], [8.004, 3.564, 5.776], [2.559, 0.411, 3.112], [2.836, 1.037, 10.344], [3.015, 2.982, 5.005], [8.541, 6.405, 4.29], [7.846, 0.591, 4.561], [8.302, 7.524, 1.414]], "O": [[9.265, 8.015, 3.333], [4.005, 6.989, 3.917], [6.0, 3.853, 2.409], [0.98, 3.617, 7.64], [1.388, 9.734, 4.012], [6.19, 0.309, 1.881], [1.191, 3.652, 4.642], [6.804, 3.13, 7.358], [3.859, 2.708, 6.767], [7.316, 2.252, 0.837], [2.573, 8.006, 5.75], [5.997, 0.763, 7.863], [2.406, 4.86, 10.221], [6.989, 4.954, 4.792], [0.571, 9.538, 6.798], [9.872, 0.96, 0.224], [2.829, 7.474, 10.069], [9.993, 2.851, 1.957], [0.561, 8.488, 9.415], [1.547, 1.399, 8.891], [6.647, 9.831, 4.763], [6.917, 8.889, 7.674], [2.519, 1.022, 5.03], [9.69, 2.36, 8.61], [9.135, 10.469, 7.73], [10.691, 6.003, 3.908], [6.896, 6.916, 3.103], [4.107, 2.655, 0.137], [7.972, 2.626, 3.978], [1.683, 7.286, 2.329], [4.143, 10.163, 3.841], [3.74, 0.447, 1.459], [7.05, 6.413, 0.272], [2.894, 5.902, 7.966], [5.505, 8.315, 9.808], [7.044, 9.046, 1.013], [9.532, 9.324, 1.26], [1.292, 5.739, 6.126], [9.595, 10.372, 5.08], [8.353, 1.554, 6.264], [6.905, 6.434, 8.426], [10.786, 6.041, 8.882], [2.973, 9.387, 8.263], [4.84, 5.764, 9.827], [0.182, 1.279, 6.668], [8.915, 7.953, 9.612], [9.637, 4.677, 5.649], [4.156, 4.704, 4.89], [1.517, 2.223, 0.683], [3.486, 2.524, 2.968], [4.654, 10.805, 9.965], [8.777, 5.44, 2.321], [5.696, 1.312, 5.146], [2.183, 9.993, 10.701], [7.674, 10.699, 9.69], [3.817, 5.577, 1.944], [1.07, 4.654, 1.877], [4.422, 10.118, 6.363], [5.291, 7.146, 6.525], [8.023, 7.138, 6.074], [4.08, 8.232, 1.664], [0.625, 0.609, 2.343], [10.271, 6.816, 0.633], [8.793, 0.327, 2.858]], "Si": [[10.385, 7.266, 9.831], [0.42, 2.187, 8.031], [6.801, 7.33, 7.079], [10.268, 10.639, 6.556], [0.364, 4.955, 5.051], [5.203, 10.505, 4.979], [3.258, 7.096, 2.451], [2.112, 8.851, 9.582], [3.287, 6.015, 9.559], [0.039, 1.702, 1.237], [6.127, 6.746, 9.831]]}}, "structure_relaxed_by_dft": {"cubic_cell_side_angstrom": 10.798, "positions_angstrom": {"Al": [[8.273, 9.312, 8.758], [1.166, 5.289, 7.871], [5.42, 2.069, 6.834], [0.281, 6.144, 2.135]], "Hf": [[8.181, 3.538, 2.133], [5.093, 9.635, 0.865], [5.293, 2.105, 1.601], [3.519, 6.396, 5.954], [8.145, 0.068, 0.912], [2.645, 3.971, 1.19], [10.315, 9.736, 3.113], [5.06, 9.768, 8.308], [5.469, 5.513, 3.434], [7.97, 1.436, 8.278], [2.286, 9.855, 5.933], [7.995, 3.557, 5.766], [2.56, 0.421, 3.088], [2.852, 1.039, 10.321], [3.021, 2.98, 4.997], [8.547, 6.399, 4.296], [7.837, 0.6, 4.535], [8.293, 7.529, 1.416]], "O": [[9.259, 8.008, 3.332], [3.986, 6.968, 3.914], [6.007, 3.862, 2.399], [0.983, 3.611, 7.624], [1.395, 9.737, 4.006], [6.198, 0.325, 1.903], [1.19, 3.649, 4.634], [6.801, 3.124, 7.352], [3.848, 2.702, 6.77], [7.316, 2.252, 0.817], [2.6, 8.019, 5.758], [5.992, 0.756, 7.846], [2.388, 4.843, 10.22], [6.981, 4.954, 4.786], [0.554, 9.506, 6.787], [9.864, 0.943, 0.198], [2.82, 7.456, 10.071], [9.979, 2.831, 1.94], [0.557, 8.51, 9.437], [1.55, 1.382, 8.872], [6.642, 9.822, 4.768], [6.903, 8.883, 7.671], [2.529, 1.025, 5.009], [9.683, 2.355, 8.593], [9.106, 10.469, 7.716], [10.688, 6.01, 3.927], [6.908, 6.901, 3.095], [4.097, 2.66, 0.128], [7.964, 2.635, 3.957], [1.658, 7.267, 2.324], [4.139, 10.156, 3.822], [3.764, 0.469, 1.453], [7.052, 6.4, 0.285], [2.903, 5.892, 7.966], [5.5, 8.302, 9.81], [7.031, 9.045, 1.025], [9.527, 9.317, 1.255], [1.304, 5.735, 6.129], [9.578, 10.361, 5.064], [8.334, 1.549, 6.244], [6.894, 6.423, 8.425], [10.782, 6.056, 8.865], [2.972, 9.397, 8.283], [4.837, 5.743, 9.842], [0.187, 1.261, 6.653], [8.899, 7.959, 9.606], [9.629, 4.669, 5.648], [4.166, 4.694, 4.893], [1.516, 2.207, 0.672], [3.476, 2.543, 2.95], [4.671, 0.004, 9.963], [8.824, 5.44, 2.322], [5.68, 1.317, 5.132], [2.219, 9.984, 10.733], [7.651, 10.693, 9.683], [3.802, 5.564, 1.936], [1.049, 4.64, 1.891], [4.407, 10.119, 6.357], [5.278, 7.146, 6.524], [8.019, 7.13, 6.078], [4.069, 8.217, 1.663], [0.625, 0.595, 2.325], [10.255, 6.814, 0.629], [8.805, 0.327, 2.845]], "Si": [[10.372, 7.274, 9.825], [0.42, 2.178, 8.015], [6.79, 7.324, 7.078], [10.245, 10.615, 6.545], [0.367, 4.95, 5.06], [5.194, 10.491, 4.971], [3.238, 7.084, 2.446], [2.116, 8.849, 9.6], [3.283, 5.994, 9.566], [0.038, 1.683, 1.217], [6.121, 6.734, 9.834]]}}, "run_times": ["melt and quench on the learned potential PET-MAD-S 1.6 (with VASP's single points, to correct its pressure), 6 runs (97 to 102 atoms): 6,231 to 6,457 s each on 4 vCPUs (AMD EPYC).", "r²SCAN+rVV10 relaxation in VASP, 6 runs (97 to 102 atoms): 443 to 761 s each on 16 vCPUs (AMD EPYC).", "r²SCAN response to a field in VASP, 4 runs (97 to 102 atoms): 689 to 2,047 s each on 16 vCPUs (AMD EPYC, Intel Xeon).", "r²SCAN+rVV10 force constants in VASP, 4 runs (97 to 102 atoms): 595 to 648 s each on 16 vCPUs (AMD EPYC, Intel Xeon).", "r²SCAN+rVV10 elastic constants in VASP, 6 runs (97 to 102 atoms): 704 to 1,440 s each on 16 vCPUs (AMD EPYC, Intel Xeon).", "HSE06 levels in VASP, 4 runs (97 to 102 atoms): 222 to 338 s each on 16 vCPUs (AMD EPYC, Intel Xeon).", "r²SCAN optical spectrum in VASP, 4 runs (97 to 102 atoms): 472 to 716 s each on 16 vCPUs (AMD EPYC, Intel Xeon).", "r²SCAN response to a field in VASP (again, by damped steps, as the Born charges had missed their sum rule) (97 atoms): 1,391 s on 16 vCPUs (Intel Xeon)."]}